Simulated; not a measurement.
{"formula": "Pb3GeO5", "space_group": "P2_1", "property": "point defect", "of": {"defect": "Pr on Pb's site", "site": ["Pb", "2a", 0.0146, 0.7332, 0.4953]}, "method": {"name": "HSE06 supercell at one k-point, with the atoms held where r²SCAN left them after a search in PBEsol, and corrected for its size, with the 4f electrons of Pr held in the core, as many as Pr³⁺ has", "program": "VASP 6.6.1, with our DFT code for the band gap and the permittivities, and pydefect 0.10.1 for the correction", "known_error": "This sort of defect wasn't checked systematically, but donors' levels deeper than 0.1 eV were 0.3 eV from measured ones on average, and anion vacancies' 0.5 eV; any level at which the 4f shell of Pr gains or loses an electron is missing, and so is any charge that needs one."}, "notes": ["Only the nearest neighbours are listed, so longer bonds may be left out.", "A shallow level's depth isn't the hybrid's own, since the model takes its mass and permittivity from the study in r²SCAN. In such a compound of Pb, HSE06's gap may be too wide as well as too narrow, and the levels' depths err with it.", "The remaining notes are on the crystal's structure and ground state.", "The gap in r²SCAN is typically 20 to 30% too narrow, by our tests.", "With spin–orbit coupling a gap in r²SCAN is usually too narrow, so it needn't be nearer the real one than the gap without."], "caution": "Some of these results are doubtful; see the notes after them.", "values": {"host_band_gap_eV": 3.31, "stable_charges": [1, 0], "transition_levels": [{"charges": "+1/0", "above_valence_band_eV": 3.27, "below_conduction_band_eV": 0.03, "kind": "shallow donor"}]}, "structure": {"cell": {"a": 5.314, "b": 10.552, "c": 5.543, "beta": 93.17}, "sites": [["Pb", "2a", 0.0058, 0, 0.019], ["Pb", "2a", 0.0146, 0.7332, 0.4953], ["Pb", "2a", 0.476, 0.2487, 0.0526], ["Ge", "2a", 0.4758, 0.0082, 0.5536], ["O", "2a", 0.1248, 0.6936, 0.8933], ["O", "2a", 0.2, 0.5434, 0.4029], ["O", "2a", 0.3332, 0.0691, 0.8109], ["O", "2a", 0.3296, 0.0904, 0.3058], ["O", "2a", 0.4265, 0.8446, 0.5323]], "relaxed_in": "r²SCAN", "starting_structure": "a measured one from the Crystallography Open Database"}, "ground_state": {"method": "r²SCAN", "program": "our DFT code", "energy_above_hull_meV_per_atom": 0, "magnetic_order": "none"}, "notes_on_the_results": {"notes": ["Charges from +1 to −1 were calculated, in a supercell of 72 atoms whose images lie 11.1 Å apart. There, at one mean-value k-point, away from Γ, VASP relaxed ten defect structures with PBEsol, and then, with r²SCAN, the best at each charge that the defect held. A relaxation stops, often at its first step in the second functional, once it is predicted to gain under 4 meV more in the first or 8 meV in the second, and that gain is counted. One that runs out of steps may have up to 50 meV left. The size correction (after Kumagai and Oba) uses a static permittivity of 12 to 28 by axis. Of three sites it is on the one that is lowest at a charge of +1, by 0.36 and 0.72 eV in PBEsol. Its other charges were started only there, and on another site its levels may differ.", "VASP then ran HSE06 on two of the defect's structures and on the perfect cell, with the atoms held. Those are the states that were stable in r²SCAN or might become so, and the hybrid hasn't tested any other charge. The valence-band top is the perfect cell's highest level, moved by r²SCAN's step from its k-point to the true top, and the gap of 3.3 eV is HSE06's by our DFT code. These values leave out spin–orbit coupling, which narrows the ground state's gap by 0.17 eV.", "As the Fermi level rises through the gap, the defect's charge goes from +1 to 0. (+1/0) is shallow: no deeper state of its electron was found, and a hydrogen-like model with a calculated band mass of 0.8 free-electron masses binds it by roughly 0.033 eV. No negative state was found to be stable in the gap.", "Counting from the valence-band top, the study from r²SCAN's energies, in the same gap, has (+1/0) shallow, about 0.033 eV from the conduction-band bottom by a hydrogen-like model.", "At a charge of +1, it has 6 O at 2.33 to 2.60 Å, where Pb had 4 O at 2.29 to 2.66 Å.", "In HSE06 some of the charge is in a band at a charge of 0, so that state is left out.", "The 4f electrons of Pr are held in the core, so any band edge, level or trapping that they would bring is left out. At a charge of −1 the extra electrons spread widely from each of the search's usual starting structures that settled in PBEsol, whose conduction band lies too low. So three distorted starting structures were relaxed again at a k-point where that band lies 0.26 eV higher. None gave a settled structure with those electrons localised in the gap. A DX centre isn't ruled out.", "These further numbers aren't settled. A state at a charge of 0 isn't counted, since some of the charge is in a band. If it is counted, then by HSE06's own states, at +1 and 0, (+1/0) lies 0.09 eV inside the conduction band. The energy of so spread an electron depends on the cell. At its one k-point, the perfect crystal's lowest empty level lies 0.24 eV above the conduction-band bottom, and the electron gains up to 0.11 eV by exchange with itself.", "The remaining notes are on the crystal's structure and ground state.", "Learned potentials relaxed some other structures of this formula and put them higher, and DFT didn't calculate them, so one may still be lower."]}, "run_times": {"this_property": ["Our DFT code, r²SCAN single point (18 atoms, 36 k-points): 20 s on 4 vCPUs (Intel Xeon 6975P-C).", "Our DFT code, HSE06 single point with band energies (18 atoms, 45 k-points, bands at 2 k-points): 2.7 min on 16 vCPUs (AMD EPYC).", "Our DFT code, r²SCAN single point with band energies (18 atoms, 64 k-points, bands at 4 k-points): 16 s on 4 vCPUs (AMD EPYC).", "Our DFT code, r²SCAN DFPT Γ-point phonons, permittivity and Born charges with their ground state (18 atoms, 48 k-points, further k-points of its own for the field's response): 83 s on 16 vCPUs (AMD EPYC).", "pydefect, finite-size charge corrections, 10 runs: 2 to 3 s each on 4 vCPUs (AMD EPYC), summing to 25 s.", "Its runs, timed or not, include those on the perfect crystal, and the semilocal search for the defect's structures."]}}